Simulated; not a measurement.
{"formula": "TaCrAl", "space_group": "Imma", "property": "orbital make-up of the electronic states", "method": {"name": "r²SCAN, with Löwdin's projections of the states", "program": "our DFT code", "known_error": "In our tests on 61 crystals, our DFT code and VASP agreed within 0.05 eV on a centre and 1 point on a share nine times in ten, but another choice of orbitals often changes a share by 10 to 60% of itself, and typically moves a centre by 0.1 eV, or by 0.3 for an early metal's d and 0.7 for a metal's p."}, "notes": ["Our DFT code projects the states on free atoms' orbitals, made orthogonal by Löwdin's method, and our own script averages over energy, so counts and shares are approximate.", "A shell's centre is the mean energy of the middle 80% of its filled states, over all its element's atoms, and its marks are the means around their 10% and 90% points. Its count includes its share of the bonds, so a formally empty shell has one too.", "Energies are from the Fermi level, and states are counted down to −17 eV. A shell may have gaps between its marks, so its centre is a mean and needn't be a level. Weight in a distant band can pull a mark far out, and the centre too.", "Densities of states are of both spins, and are converged to about 5%, except beside narrow peaks and in dips. Those at the Fermi level are averaged over about 0.1 eV, so beside a steep edge they take in its tail.", "The rest of the states lies in shells that aren't named, such as most elements' outer s, or in no orbital, as between the atoms. Most metals' empty p shells aren't projected on, so their neighbours' counts and shares take in part of that weight.", "These states are calculated without spin–orbit coupling, which would split Ta 5d.", "The remaining notes are on the crystal's structure and ground state.", "r²SCAN puts the magnetic metals Cr, Fe and Co too low in energy beside many of their compounds, so one that has been made can seem unstable, most of all where that element is among its competing phases.", "r²SCAN can give a metal moments that are too large, or that the real one lacks, and can choose the wrong order."], "values": {"filled_shells": {"Ta 5d": {"electrons_per_atom": 4.0, "centre_eV": -1.8, "lower_mark_eV": -4.5, "upper_mark_eV": -0.4}, "Cr 3d": {"electrons_per_atom": 5.1, "centre_eV": -2.05, "lower_mark_eV": -3.9, "upper_mark_eV": -0.6}, "Al 3p": {"electrons_per_atom": 2.4, "centre_eV": -3.33, "lower_mark_eV": -6.6, "upper_mark_eV": -1.1}}, "states_at_the_fermi_level_per_eV_per_atom": 0.59, "mean_states_per_eV_per_atom_in_ranges_from_the_fermi_level": {"−1.5 to 0 eV": 0.9, "−0.3 to 0 eV": 0.76, "0 to 0.3 eV": 0.69, "0 to 1.5 eV": 0.61}, "shares_at_the_fermi_level_percent": {"Ta 5d": 49, "Cr 3d": 33, "Al 3p": 8, "the rest": 9}, "states_at_the_fermi_level_per_eV_per_atom_of_its_element": {"Ta 5d": 0.87, "Cr 3d": 0.59, "Al 3p": 0.15}}, "structure": {"cell": {"a": 4.925, "b": 5.121, "c": 7.165}, "sites": [["Ta", "4e", 0, 0.25, 0.6316], ["Cr", "4c", 0.25, 0.25, 0.25], ["Al", "4a", 0, 0, 0]], "relaxed_in": "r²SCAN", "starting_structure": "a calculated one from the Alexandria database"}, "ground_state": {"method": "r²SCAN", "program": "our DFT code", "energy_above_hull_meV_per_atom": 57, "magnetic_order": "antiferromagnetic"}, "notes_on_the_results": {"notes": ["Within 1.5 eV of the Fermi level the density of states, per eV and atom and averaged over about 0.1 eV, is highest (1.13) at −0.75 eV. It stays above half of that from −2.93 to +0.38 eV, which reaches beyond those 1.5 eV. Within 1.5 eV of the Fermi level it is lowest (0.26) at +0.55 eV."]}, "run_times": {"this_property": ["Our DFT code, r²SCAN single point with density of states (12 atoms, 245 k-points, 1,521-point k-mesh for the density of states, spin-polarised): 28 s on 16 vCPUs (AMD EPYC)."]}}